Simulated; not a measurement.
{"formula": "Y3Cu2Sn4", "space_group": "C2/m", "property": "optical response and colour of a metal", "method": {"name": "r²SCAN", "program": "dft", "known_error": "In our tests on 21 metals, its reflectance near 633 nm missed the measured one by 4 percentage points in the median, but by 19 to 28 in copper, TiN and AuAl₂, and in an earlier test by 38 in VN."}, "notes": ["The spectrum is that of independent particles, without local fields or spin–orbit coupling. The free electrons' damping isn't calculated, but taken as 0.1 eV. The transitions between bands are smeared by 0.1 eV, and their lifetimes, which would smooth peaks and dips, are left out.", "A reflectance is a flat surface's at normal incidence, and the colour is that of its mirror reflection in daylight. They and ε are means over polarisations. The film is free-standing and has that mean ε, and the sunlight is AM1.5G. The sphere is far smaller than the wavelength, and a value for a range is a mean over photon energy.", "r²SCAN puts the filled d bands of Cu too high, so any transitions from them begin too low, in a true metal by some tenths of an eV.", "The lowest plasmon is taken as the first energy at which ε₁ rises through zero with an ε₂ under 2, or under 5 if that zero is sharp. The strongest peak of energy loss can lie far higher. Over 8 eV ε₁ often grazes zero, so the plasmon can be many eV wide, and another zero could have counted. Its energy hasn't been tested against measurement."], "structure": {"cell": {"a": 11.429, "b": 4.405, "c": 8.588, "beta": 105.34}, "sites": [["Y", "2a", 0, 0, 0], ["Y", "4i", 0.3717, 0, 0.3089], ["Cu", "4i", 0.2937, 0, 0.6059], ["Sn", "4i", 0.0797, 0, 0.3838], ["Sn", "4i", 0.2967, 0, 0.915]], "relaxed_in": "r²SCAN", "starting_structure": "a calculated one from the Alexandria database"}, "values": {"unscreened_plasma_energy_of_free_electrons_eV": 3.09, "least_unscreened_plasma_energy_over_polarisations_eV": 2.52, "polarisation_of_plasmon_and_onset": "in the direction in which the crystal conducts best", "lowest_plasmon_eV": 13.78, "interband_onset_eV": null, "reflectance_percent": {"450 nm": 50, "550 nm": 50, "633 nm": 52, "650 nm": 52}, "permittivity_at_633_nm": {"ε1": 4.8, "ε2": 22}, "interband_ε2": {"0.5 eV": 35, "0.75 eV": 28, "1 eV": 21, "1.25 eV": 21, "1.5 eV": 25, "2 eV": 21, "3 eV": 18, "5 eV": 8.4}, "colour_CIELAB": {"L*": 76, "a*": 2, "b*": 0, "C*": 2}, "sunlight_absorbed_by_an_opaque_piece_percent": 48, "daylight_through_a_10_nm_film_percent": 23, "width_of_hyperbolic_range_eV": 0.0, "absorption_of_a_small_sphere_in_water_um2_per_um3": {"400 to 700 nm": 12, "700 to 1350 nm": 4.7}, "mean_interband_ε2_from_800_to_2500_nm": 25}, "ground_state": {"method": "r²SCAN", "program": "dft", "energy_above_hull_meV_per_atom": 43, "magnetic_order": "none"}, "notes_on_the_results": {"notes": ["The free electrons' plasma energy is 3.09 eV (3.4 along b, 3.2 along a and 2.5 perpendicular to the ab plane). The plasmon is given for light polarised in the direction in which the crystal conducts best. That polarisation's ε₁ first rises through zero at 0.85 eV, but with an ε₂ of 22 that is too damped to count as a plasmon. The lowest zero that is sharp, or has little loss, is the plasmon at 13.78 eV.", "Up to 8 eV, the mean ε₂ of the transitions between bands has a local peak of 25 at 1.4 eV. For light polarised in the direction in which the crystal conducts best, the ε₂ of the transitions between bands is already over 1 at 0.3 eV, the lowest energy that is looked at, so no onset is given. A clear window, in which it stays under 1 just above the plasmon, is looked for only where the plasmon lies under 5 eV.", "At 633 nm, by axis, ε is −1.8 + 26i at 33° from c, 6.2 + 18i along b and 10 + 21i at 48° from a. Depending on the polarisation, the reflectance runs from 48 to 59%, a contrast of 10 points by the unrounded values.", "The absorption of a small sphere of it in water has no strong, clear peak between 0.5 and 5 eV, but rises to 64 μm² per μm³ by 5 eV. The sphere's plasmon needs ε₁ near −3.5 and a small ε₂.", "From 1.87 eV to 3.84 eV, ε₁ is negative for one polarisation and positive for another, and that is the widest of several such stretches. But to count as hyperbolic it has to be larger in size than ε₂ in both, and no such range is 0.05 eV wide. Within that stretch it comes nearest at 2.24 eV, where ε is −2.6 + 19i at 30° from a and 6.6 + 18i along b."]}, "run_times": {"this_property": ["r²SCAN single point with independent-particle optics (9 atoms, 300 k-points, 138 bands, k·p interpolation between the k-points): 2.4 min on 4 vCPUs (AMD EPYC)."]}}